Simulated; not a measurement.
{"formula": "Rb2USe3S", "space_group": "Immm", "property": "effective masses", "method": {"name": "r²SCAN+rVV10 without spin–orbit coupling or phonons, as the bare bands' conductivity masses, averaged over each edge's carriers at 300 K", "program": "The DFT code and BoltzTraP2 26.3.1", "known_error": "We have no test on f bands, whose masses depend strongly on the functional."}, "notes": ["A carrier's mass is the harmonic mean over directions.", "The distance to the next band is the least at one k-point, among the states within 0.1 eV of the edge.", "Values are capped at 50 mₑ. A heavier mass is only rough, and the interpolation's noise can make it far too light.", "In reality an actinide's 5f bands are much changed by spin–orbit coupling and by correlation, which are left out, so the figures for any edge that is made of them are only a rough guide.", "Coordinates of k are in the reciprocal axes of the conventional cell.", "The remaining notes are on the crystal's structure and ground state.", "With spin–orbit coupling a gap in r²SCAN+rVV10 is usually too narrow, so it needn't be nearer the real one than the gap without."], "caution": "The crystal's structure or ground state is in some doubt; see the notes after the results.", "structure": {"cell": {"a": 5.138, "b": 5.391, "c": 17.019}, "sites": [["Rb", "4i", 0, 0, 0.3552], ["U", "2a", 0, 0, 0], ["Se", "2d", 0.5, 0, 0.5], ["Se", "4i", 0, 0, 0.1526], ["S", "2b", 0, 0.5, 0.5]], "relaxed_in": "r²SCAN+rVV10", "starting_structure": "a calculated one from the Alexandria database"}, "values": {"electron_mass_mₑ": 2.4, "electron_masses_by_direction_mₑ": {"along a": 1.6, "along b": 1.7, "along c": "over 50"}, "electron_density_of_states_mass_mₑ": 6.0, "effective_density_of_conduction_states_at_300_K_per_cm3": 3.7e+20, "conduction_bottom_at": "zone-boundary point k = (0.5, 0.5, 0)", "distance_to_the_next_conduction_band_eV": 0.0, "hole_mass_mₑ": 0.88, "hole_masses_by_direction_mₑ": {"along b": 0.54, "along c": 0.96, "along a": 2.0}, "hole_density_of_states_mass_mₑ": 1.4, "effective_density_of_valence_states_at_300_K_per_cm3": 4e+19, "valence_top_at": "zone-boundary point k = (0.5, 0.5, 0)", "distance_to_the_next_valence_band_eV": 0.17}, "ground_state": {"method": "r²SCAN+rVV10", "program": "dft", "energy_above_hull_meV_per_atom": 50, "magnetic_order": "none"}, "notes_on_the_results": {"notes": ["Electrons, whose edge lies at the zone-boundary point k = (0.5, 0.5, 0): 1.57 mₑ along a, 1.69 along b and over 9900 along c, with a harmonic mean of 2.44. Their density-of-states mass, with all bands and valleys, is 6.03 mₑ. Two bands meet at the edge, to within 5 meV.", "The remaining notes are on the crystal's structure and ground state.", "In r²SCAN+rVV10, a gap as narrow as this crystal's is often half the real one, or less.", "Spin–orbit coupling takes the ground state's density of states at the Fermi level from 0.00 to 0.06 per eV per atom."]}, "run_times": {"this_property": ["r²SCAN+rVV10 single point with band energies (7 atoms, 120 k-points, bands at 48 k-points): 13 s on 4 vCPUs (AMD EPYC).", "r²SCAN+rVV10 single point with band energies, 5 runs (7 atoms, 120 k-points): from 5 s (bands at 211 k-points) to 34 s (bands at 320 k-points) on 16 vCPUs, summing to 69 s.", "BoltzTraP2, band interpolation and Boltzmann transport (7 atoms, 7 bands, 678 irreducible k-points): 18 s on 4 vCPUs (Intel Xeon).", "Together these used 20 vCPU-minutes."]}}